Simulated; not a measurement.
{"formula": "Sr5Cu2Zn5", "space_group": "C2/m", "property": "optical response and colour of a metal", "method": {"name": "r²SCAN", "program": "dft", "known_error": "In our tests on 21 metals, its reflectance near 633 nm missed the measured one by 4 percentage points in the median, but by 19 to 28 in copper, TiN and AuAl₂, and in an earlier test by 38 in VN."}, "notes": ["The spectrum is that of independent particles, without local fields or spin–orbit coupling. The free electrons' damping isn't calculated, but taken as 0.1 eV. The transitions between bands are smeared by 0.1 eV, and their lifetimes, which would smooth peaks and dips, are left out.", "A reflectance is a flat surface's at normal incidence, and the colour is that of its mirror reflection in daylight. They and ε are means over polarisations. The film is free-standing and has that mean ε, and the sunlight is AM1.5G. The sphere is far smaller than the wavelength, and a value for a range is a mean over photon energy.", "The lowest plasmon is taken as the first energy at which ε₁ rises through zero with an ε₂ under 2, or under 5 if that zero is sharp. The strongest peak of energy loss can lie far higher. Over 8 eV ε₁ often grazes zero, so the plasmon can be many eV wide, and another zero could have counted. Its energy hasn't been tested against measurement."], "values": {"unscreened_plasma_energy_of_free_electrons_eV": 3.41, "least_unscreened_plasma_energy_over_polarisations_eV": 2.98, "polarisation_of_plasmon_and_onset": "in the direction in which the crystal conducts best", "lowest_plasmon_eV": 9.94, "interband_onset_eV": null, "reflectance_percent": {"450 nm": 54, "550 nm": 65, "633 nm": 70, "650 nm": 71}, "permittivity_at_633_nm": {"ε1": -10, "ε2": 8.2}, "interband_ε2": {"0.5 eV": 95, "0.75 eV": 50, "1 eV": 34, "1.25 eV": 22, "1.5 eV": 15, "2 eV": 7.8, "3 eV": 5.2, "5 eV": 2.7}, "plasmonic_quality_−ε1/ε2_at_633_nm": 1.3, "colour_CIELAB": {"L*": 85, "a*": 1, "b*": 10, "C*": 10}, "sunlight_absorbed_by_an_opaque_piece_percent": 29, "daylight_through_a_10_nm_film_percent": 47, "width_of_hyperbolic_range_eV": 0.0, "absorption_of_a_small_sphere_in_water_um2_per_um3": {"400 to 700 nm": 37, "700 to 1350 nm": 4.9}, "mean_interband_ε2_from_800_to_2500_nm": 38}, "structure": {"cell": {"a": 16.534, "b": 4.267, "c": 12.062, "beta": 129.43}, "sites": [["Sr", "2a", 0, 0, 0], ["Sr", "4i", 0.3067, 0, 0.4173], ["Sr", "4i", 0.3796, 0, 0.1824], ["Cu", "4i", 0.3899, 0, 0.7387], ["Zn", "2c", 0, 0, 0.5], ["Zn", "4i", 0.0694, 0, 0.3244], ["Zn", "4i", 0.2967, 0, 0.8427]], "relaxed_in": "r²SCAN", "starting_structure": "a calculated one from the Alexandria database"}, "ground_state": {"method": "r²SCAN", "program": "dft", "energy_above_hull_meV_per_atom": 58, "magnetic_order": "none"}, "notes_on_the_results": {"notes": ["The free electrons' plasma energy is 3.41 eV (4.0 along b, 3.2 along a and 3.0 perpendicular to the ab plane). The plasmon is given for light polarised in the direction in which the crystal conducts best. That polarisation's ε₁ first rises through zero at 6.08 eV, but with an ε₂ of 2.1 that is too damped to count as a plasmon. With such a loss a zero counts only if its width is under a fifth of its energy, and this one's width is 3.59 eV. The lowest zero that is sharp, or has little loss, is the plasmon at 9.94 eV.", "For light polarised in the direction in which the crystal conducts best, the ε₂ of the transitions between bands is already over 1 at 0.3 eV, the lowest energy that is looked at, so no onset is given. A clear window, in which it stays under 1 just above the plasmon, is looked for only where the plasmon lies under 5 eV.", "At 633 nm, by axis, ε is −14 + 6.8i at 16° from c, −10 + 11i along b and −6.7 + 6.9i at 55° from a. Depending on the polarisation, the reflectance runs from 63 to 80%, a contrast of 17 points.", "Between 0.5 and 5 eV, a small sphere of it in water absorbs with its most prominent peak at 4.12 eV, where its cross-section for each volume is 121 μm² per μm³ and ε is −2.3 + 2.3i for the polarisation that absorbs most. The sphere's plasmon needs ε₁ near −3.5 and a small ε₂.", "From 4.49 eV to 4.72 eV, ε₁ is negative for one polarisation and positive for another, and that is the widest of several such stretches. But to count as hyperbolic it has to be larger in size than ε₂ in both, and no such range is 0.05 eV wide. Within that stretch it comes nearest at 4.60 eV, where ε is −2.2 + 2.9i at 25° from a and 0.18 + 3.3i at 65° from c."]}, "run_times": {"this_property": ["r²SCAN single point with independent-particle optics (12 atoms, 180 k-points, 90-point k-mesh for the optics, 191 bands, k·p interpolation between the k-points): 70 s on 16 vCPUs (AMD EPYC)."]}}